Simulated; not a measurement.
{"material": "amorphous Zr₆₃Al₃₇ oxide", "family": "amorphous high-κ oxides", "design": {"base": "Zr", "second": "Al", "second_percent": 37, "third": null, "third_percent": 0, "fourth": null, "fourth_percent": 0, "nitrogen": 0}, "nominal_atomic_percent": {"Al": 13.14, "O": 64.48, "Zr": 22.38}, "method": "One cell of this glass, which learned potentials quenched from the melt and DFT then relaxed. One cell's values scatter about the glass's. Springs kept the hot anions from pairing. So fast a quench leaves more disorder than a real glass has, and the composition may really crystallise or unmix. VASP then calculated the cells in r²SCAN+rVV10 at one k-point, without spin. A cell counts as relaxed if no force is over 0.15 eV/Å. A learned potential proposes how the ions follow a strain or a field, and directions in which it slides are pinned. That can leave one cell's modulus a fifth too high. The moduli are Voigt's averages, an upper bound. Neighbours are counted within 1.32 times the cation's usual distance to its three nearest anions, and their means are over the cations. The mean bond length averages each kind of bond's median. The formation energy is from the elements' crystals and molecules, whose runs had their own cutoff and k-meshes, with no correction. The electrons' responses are plain r²SCAN's. The spectrum is of independent electrons on a finer mesh, with the empty bands raised by HSE06's shift. Tauc's line is fitted where α is 30,000 to 200,000 per cm, and no gap is given where it ends well below the cells' lowest transitions. The index is at 633 nm, from ε∞ in a finite field, with that spectrum's dispersion.", "check_against_measurements": {"summary": "Against measurements on dense films and bulk glasses of oxides and oxynitrides, this method's mean error, and its root-mean-square error in a change, were: density 1% low and 5% (45 cases); Young's modulus 18% low and 21% (29 cases); index 1% high and 3% (34 cases); dielectric constant κ 3% low and 37% (76 cases); Tauc gap 13% low and 23% (31 cases, and 1 with no value). Over amorphous materials of all sorts, they were 1% high and 2% for 50 bond lengths, and 1% high and 13% for 53 coordination numbers. No formation energy or thermal conductivity was compared.", "properties": {"density": {"bar": "met", "least_change_taken_as_resolved": "12%"}, "Young's modulus": {"bar": "missed, with an error in a change of 21% (23% among films), against a bar of 11% and 64% for predicting no change", "least_change_taken_as_resolved": "26%"}, "refractive index": {"bar": "missed, with an error in a change of 4.1% among films, against a bar of 3.5% and 19% for predicting no change", "least_change_taken_as_resolved": "7%"}, "dielectric constant κ": {"bar": "missed, with an error in a change of 37% (45% among films), against a bar of 15% and 90% for predicting no change", "least_change_taken_as_resolved": "57%"}, "Tauc gap": {"bar": "missed, with an error in a change of 23%, against a bar of 9% and 39% for predicting no change", "least_change_taken_as_resolved": "26%"}, "mean bond length": {"bar": "missed, with an error in a change of 2.7% among films, against a bar of 2% and 22% for predicting no change", "least_change_taken_as_resolved": "4%"}, "mean coordination number": {"bar": "missed, with an error in a change of 13% (15% among films), against a bar of 10% and 69% for predicting no change", "least_change_taken_as_resolved": "17%"}}}, "known_limit": "In the comparison with measurements, five of nine films with much La or Zr had a calculated κ of 1.6 to 1.8 times the measured one, though two of LaLuO₃ had a third too little. So a rise in κ that comes from adding either may not be real.", "atoms_in_the_cell": {"Al": 14, "O": 65, "Zr": 22}, "density_g_per_cm3": 4.652, "youngs_modulus_gpa": 117.561, "mean_coordination": 5.5, "mean_bond_length_angstrom": 2.018, "formation_energy_ev_per_atom": -3.478, "static_dielectric_constant": 19.923, "refractive_index": 2.008, "tauc_gap_ev": 5.328, "bulk_modulus_gpa": 109.64, "shear_modulus_gpa": 44.487, "electronic_dielectric_constant": 3.915, "hse06_gap_between_levels_at_gamma_ev": 5.333, "failures": [], "structure_from_the_learned_potential": {"cubic_cell_side_angstrom": 10.694, "positions_angstrom": {"Al": [[2.674, 9.949, 2.984], [9.629, 7.489, 6.905], [4.221, 4.69, 6.948], [3.751, 2.82, 4.941], [3.128, 1.768, 1.058], [10.283, 4.659, 6.1], [0.605, 3.437, 0.459], [2.945, 4.85, 9.663], [8.703, 10.021, 2.096], [3.027, 7.017, 7.013], [8.861, 1.702, 10.565], [8.627, 2.734, 5.133], [8.997, 2.426, 2.4], [4.589, 5.564, 4.051]], "O": [[4.827, 1.974, 1.614], [9.848, 7.169, 3.634], [5.662, 8.622, 5.805], [10.65, 2.01, 10.413], [9.982, 2.149, 4.04], [0.92, 5.973, 1.854], [3.009, 5.275, 3.089], [3.704, 8.806, 0.87], [8.526, 0.473, 9.289], [6.918, 4.65, 9.667], [7.075, 7.326, 8.775], [7.601, 2.496, 3.612], [10.364, 9.187, 2.007], [9.806, 8.217, 8.492], [6.233, 6.013, 4.782], [4.34, 9.756, 3.479], [10.617, 0.352, 6.714], [4.62, 7.02, 2.908], [4.842, 0.398, 7.397], [0.98, 7.875, 0.037], [0.026, 8.485, 5.975], [8.267, 6.047, 1.996], [7.939, 9.708, 7.123], [4.546, 7.38, 7.932], [3.958, 3.014, 6.68], [0.63, 5.161, 4.846], [1.629, 2.48, 8.21], [4.177, 1.224, 4.476], [2.056, 2.873, 4.513], [1.148, 4.721, 9.991], [5.914, 4.93, 1.246], [3.145, 0.971, 10.167], [7.199, 8.101, 3.478], [8.162, 7.351, 5.931], [1.529, 7.455, 7.891], [6.397, 0.313, 5.218], [1.952, 8.336, 2.947], [6.166, 9.816, 9.274], [5.969, 7.691, 0.52], [6.838, 10.474, 2.449], [9.116, 10.032, 3.967], [10.047, 5.815, 7.401], [7.695, 2.159, 6.55], [8.659, 4.532, 5.285], [2.502, 0.486, 6.66], [2.294, 0.316, 1.681], [5.935, 4.93, 7.228], [10.233, 3.655, 1.895], [10.308, 2.924, 6.455], [9.016, 3.011, 8.937], [4.912, 3.789, 4.146], [3.998, 3.438, 9.751], [7.729, 2.697, 0.84], [2.085, 3.135, 1.38], [3.872, 5.971, 5.741], [9.184, 0.894, 1.506], [2.899, 8.644, 6.141], [8.377, 8.813, 0.671], [0.746, 10.5, 9.104], [1.503, 10.53, 4.231], [2.967, 5.326, 7.972], [9.356, 6.345, 10.409], [3.031, 9.308, 9.011], [3.46, 6.259, 10.574], [6.258, 2.252, 8.86]], "Zr": [[10.029, 7.236, 1.494], [3.433, 1.726, 8.309], [5.853, 3.316, 0.225], [7.566, 9.395, 5.119], [8.145, 9.041, 9.377], [10.533, 1.702, 8.32], [8.025, 6.181, 4.001], [2.841, 6.846, 1.715], [7.237, 6.142, 0.215], [5.622, 8.627, 2.311], [4.227, 10.148, 5.677], [1.947, 9.849, 10.603], [4.762, 8.389, 9.659], [6.797, 0.582, 7.671], [0.194, 8.866, 3.993], [6.203, 6.932, 6.784], [1.234, 4.357, 3.189], [1.337, 9.527, 7.364], [5.905, 1.373, 3.342], [0.794, 1.457, 5.249], [0.351, 6.526, 9.266], [7.4, 3.646, 7.998]]}}, "structure_relaxed_by_dft": {"cubic_cell_side_angstrom": 10.692, "positions_angstrom": {"Al": [[2.67, 9.941, 2.977], [9.615, 7.489, 6.922], [4.22, 4.684, 6.958], [3.765, 2.824, 4.921], [3.136, 1.768, 1.057], [10.281, 4.667, 6.109], [0.619, 3.432, 0.467], [2.955, 4.86, 9.657], [8.699, 10.025, 2.093], [3.012, 7.008, 6.993], [8.857, 1.722, 10.576], [8.658, 2.724, 5.154], [9.023, 2.419, 2.429], [4.604, 5.561, 4.038]], "O": [[4.837, 1.968, 1.588], [9.865, 7.172, 3.622], [5.667, 8.634, 5.829], [10.666, 1.998, 10.423], [10.009, 2.138, 4.052], [0.932, 5.961, 1.84], [3.014, 5.278, 3.092], [3.68, 8.818, 0.887], [8.496, 0.464, 9.32], [6.972, 4.641, 9.653], [7.129, 7.296, 8.734], [7.63, 2.494, 3.636], [10.381, 9.21, 2.001], [9.819, 8.222, 8.502], [6.235, 6.012, 4.794], [4.327, 9.717, 3.485], [10.617, 0.343, 6.714], [4.645, 7.008, 2.885], [4.827, 0.382, 7.404], [0.975, 7.88, 0.036], [0.006, 8.488, 5.986], [8.263, 6.058, 1.997], [7.943, 9.708, 7.145], [4.527, 7.371, 7.932], [3.962, 3.012, 6.662], [0.642, 5.169, 4.866], [1.603, 2.447, 8.147], [4.179, 1.225, 4.45], [2.07, 2.888, 4.516], [1.166, 4.703, 9.992], [5.894, 4.943, 1.198], [3.117, 0.987, 10.155], [7.205, 8.12, 3.49], [8.164, 7.355, 5.929], [1.512, 7.438, 7.867], [6.392, 0.324, 5.207], [1.939, 8.328, 2.944], [6.147, 9.774, 9.261], [5.967, 7.703, 0.493], [6.832, 10.489, 2.43], [9.107, 10.032, 3.961], [10.017, 5.807, 7.418], [7.72, 2.136, 6.566], [8.662, 4.536, 5.291], [2.503, 0.479, 6.644], [2.29, 0.327, 1.687], [5.928, 4.937, 7.25], [10.246, 3.65, 1.904], [10.279, 2.927, 6.454], [9.0, 2.979, 8.981], [4.938, 3.772, 4.111], [4.001, 3.445, 9.718], [7.716, 2.699, 0.859], [2.102, 3.141, 1.386], [3.866, 5.946, 5.731], [9.189, 0.902, 1.512], [2.889, 8.636, 6.14], [8.375, 8.797, 0.689], [0.693, 10.495, 9.12], [1.516, 10.537, 4.231], [2.95, 5.321, 7.962], [9.371, 6.334, 10.413], [2.976, 9.311, 9.018], [3.446, 6.301, 10.54], [6.264, 2.271, 8.838]], "Zr": [[10.048, 7.246, 1.501], [3.424, 1.719, 8.283], [5.857, 3.309, 0.196], [7.568, 9.411, 5.141], [8.145, 9.046, 9.38], [10.504, 1.683, 8.331], [8.022, 6.196, 3.998], [2.844, 6.859, 1.722], [7.25, 6.146, 0.203], [5.635, 8.643, 2.296], [4.22, 10.145, 5.661], [1.891, 9.873, 10.62], [4.693, 8.373, 9.671], [6.779, 0.583, 7.705], [0.189, 8.886, 4.004], [6.208, 6.942, 6.804], [1.235, 4.36, 3.194], [1.326, 9.511, 7.379], [5.917, 1.414, 3.336], [0.83, 1.464, 5.286], [0.362, 6.517, 9.277], [7.43, 3.669, 7.969]]}}, "run_times": ["melt and quench on the learned potential PET-MAD-S 1.6 (with VASP's single points, to correct its pressure), 6 runs (96 to 104 atoms): 3,573 to 8,776 s each on 4 vCPUs (AMD EPYC, Intel Xeon).", "r²SCAN+rVV10 relaxation in VASP, 6 runs (96 to 104 atoms): 202 to 732 s each on 16 vCPUs (AMD EPYC, Intel Xeon).", "r²SCAN response to a field in VASP, 4 runs (96 to 104 atoms): 701 to 1,409 s each on 16 vCPUs (AMD EPYC, Intel Xeon).", "r²SCAN+rVV10 force constants in VASP, 4 runs (96 to 104 atoms): 381 to 858 s each on 16 vCPUs (AMD EPYC, Intel Xeon).", "r²SCAN+rVV10 elastic constants in VASP, with no result: 1,328 s on 16 vCPUs (AMD EPYC).", "HSE06 levels in VASP, 4 runs (96 to 104 atoms): 124 to 295 s each on 16 vCPUs (AMD EPYC, Intel Xeon).", "r²SCAN optical spectrum in VASP, 4 runs (96 to 104 atoms): 446 to 793 s each on 16 vCPUs (AMD EPYC, Intel Xeon).", "r²SCAN+rVV10 elastic constants in VASP, 5 runs (96 to 104 atoms): 562 to 901 s each on 16 vCPUs (AMD EPYC, Intel Xeon)."]}